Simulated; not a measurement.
{"formula": "CuGeO3", "space_group": "Pmma", "property": "band gap", "method": {"name": "HSE06, without phonons or spin–orbit coupling", "program": "dft", "known_error": "In our tests on nine magnetic oxides of copper, HSE06's gap was always wider than the measured one, by 1.4 eV on average."}, "notes": ["Whether the gap is direct is judged in the zone of the magnetic cell, which is twice as large as the crystal's primitive cell and folds its bands.", "Excitations within a partly filled d shell can absorb light far below this gap.", "The remaining notes are on the crystal's structure and ground state.", "r²SCAN can choose the wrong magnetic order, or give one to a crystal that really has none."], "structure": {"cell": {"a": 8.505, "b": 2.949, "c": 4.845}, "sites": [["Cu", "2a", 0, 0, 0], ["Ge", "2f", 0.25, 0.5, 0.4207], ["O", "2e", 0.25, 0, 0.6258], ["O", "4j", 0.0818, 0.5, 0.2136]], "relaxed_in": "r²SCAN", "starting_structure": "a calculated one from the Open Quantum Materials Database"}, "values": {"band_gap_eV": 3.95, "gap_type": "direct", "least_direct_gap_eV": 3.95, "sizes_of_the_largest_moments_within_atomic_spheres_μB": {"Cu": 0.76}}, "measured": ["The measured optical gap is about 3.5 eV, at an unstated temperature, from the absorption edge, taken here to be of the form with space group Pmma (quoted by Otto, arXiv:1705.00526, 2017).", "A measured optical gap includes the effect of vibrations, which usually narrow it, by as much as 1 eV in the widest gaps. The exciton's binding lowers it too, and only some calculations include that. It can lie above a calculated one where the gap is indirect or forbidden, or where it is read from a Tauc plot, which depends on the kind of transition that is assumed.", "Measured on Cu6Ge6O18 (dehydrated dioptase type, R-3): band gap 3.47 eV (powder, 300 K, UV-VIS reflectance).", "Measured: band gap 3.5 eV (orthorhombic chain germanate, optical absorption)."], "ground_state": {"method": "r²SCAN", "program": "dft", "energy_above_hull_meV_per_atom": 36, "band_gap_eV": 1.72, "magnetic_order": "antiferromagnetic"}, "notes_on_the_results": {"notes": ["The remaining notes are on the crystal's structure and ground state.", "The crystal's relaxation began in space group P2_1/c with 20 atoms in the primitive cell, and ended within 0.03 Å of the higher symmetry of space group Pmma."]}, "run_times": {"this_property": ["HSE06 single point with band energies (20 atoms, 32 k-points, bands at 3 k-points, spin-polarised): 1.7 min on 16 vCPUs (Intel Xeon)."]}}